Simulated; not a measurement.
{"formula": "Ti4CuN2", "space_group": "Cmcm", "property": "electric field gradients and quadrupole couplings", "method": {"name": "r²SCAN", "program": "dft", "known_error": "In our tests on 74 crystals, 83 quadrupole couplings of various elements lay typically 10% from the measured ones, and within 25% four times in five, though small ones can be far off."}, "notes": ["The gradients are for atoms at rest. Vzz is the tensor's principal value of largest size. A coupling is the size of eQVzz/h, for the isotope's tabulated quadrupole moment Q (Stone, IAEA, INDC(NDS)-0833, 2021). A site's number counts its element's sites in the structure's order."], "caution": "Some of these results are doubtful; see the notes after them.", "structure": {"cell": {"a": 3.05, "b": 10.241, "c": 10.756}, "sites": [["Ti", "4a", 0, 0, 0], ["Ti", "4c", 0, 0.4213, 0.25], ["Ti", "8f", 0, 0.2602, 0.606], ["Cu", "4c", 0, 0.1137, 0.25], ["N", "8f", 0, 0.3663, 0.0606]], "relaxed_in": "r²SCAN", "starting_structure": "a calculated one from the Alexandria database"}, "values": {"sites": {"Ti1": {"Vzz_1e21_V_per_m2": 2.68, "asymmetry": 0.15, "isotope": "49Ti", "quadrupole_coupling_size_MHz": 16.0, "highest_NQR_line_MHz": 3.43}, "Ti2": {"Vzz_1e21_V_per_m2": 2.4, "asymmetry": 0.71, "isotope": "49Ti", "quadrupole_coupling_size_MHz": 14.3, "highest_NQR_line_MHz": 2.9}, "Ti3": {"Vzz_1e21_V_per_m2": -1.27, "asymmetry": 0.85, "isotope": "49Ti", "quadrupole_coupling_size_MHz": 7.6, "highest_NQR_line_MHz": 1.5}, "Cu": {"Vzz_1e21_V_per_m2": -3.62, "asymmetry": 0.68, "Vzz_axis": "along c", "isotope": "63Cu", "quadrupole_coupling_size_MHz": 19.2, "highest_NQR_line_MHz": 10.3}, "N": {"Vzz_1e21_V_per_m2": -0.22, "asymmetry": 0.44, "isotope": "14N", "quadrupole_coupling_size_MHz": 0.111, "highest_NQR_line_MHz": 0.095}}}, "ground_state": {"method": "r²SCAN", "program": "dft", "energy_above_hull_meV_per_atom": 0, "magnetic_order": "none"}, "notes_on_the_results": {"notes": ["By Löwdin's projections, Cu's d orbitals hold 9.61 electrons, and dxy + dx²−y² − (dxz + dyz)/2 − dz² is −0.02, with z along the axis of Vzz. These counts move charge from anions to cations, so they compare only between sites with like neighbours, and to about 0.03 electron. A positive imbalance makes Vzz more positive, but uneven p orbitals, which aren't counted, often outweigh it.", "At Ti1, Ti2, Ti3 and N, a coarser mesh of k-points may change the gradient by up to a quarter, or by 0.04 × 10²¹ V/m² where it is small.", "Where the asymmetry is near 1, Vzz's sign and axis say little."]}, "run_times": {"this_property": ["r²SCAN single point with electric field gradients, 2 runs (14 atoms): 14 s (576 k-points) and 27 s (1,176 k-points) on 16 vCPUs (AMD EPYC).", "r²SCAN single point (14 atoms, 576 k-points): 17 s on 16 vCPUs (AMD EPYC).", "Together these used 15 vCPU-minutes."]}}